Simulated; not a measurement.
{"formula": "SrNi6Zn6", "space_group": "Immm", "property": "optical response and colour of a metal", "method": {"name": "r²SCAN", "program": "dft", "known_error": "In our tests on 21 metals, its reflectance near 633 nm missed the measured one by 4 percentage points in the median, but by 19 to 28 in copper, TiN and AuAl₂, and in an earlier test by 38 in VN."}, "notes": ["The spectrum is that of independent particles, without local fields or spin–orbit coupling. The free electrons' damping isn't calculated, but taken as 0.1 eV. The transitions between bands are smeared by 0.1 eV, and their lifetimes, which would smooth peaks and dips, are left out.", "A reflectance is a flat surface's at normal incidence, and the colour is that of its mirror reflection in daylight. They and ε are means over polarisations. The film is free-standing and has that mean ε, and the sunlight is AM1.5G. The sphere is far smaller than the wavelength, and a value for a range is a mean over photon energy. The dip is the lowest clear local minimum from 390 to 750 nm, and its place is only rough.", "The lowest plasmon is taken as the first energy at which ε₁ rises through zero with an ε₂ under 2, or under 5 if that zero is sharp. The strongest peak of energy loss can lie far higher. Over 8 eV ε₁ often grazes zero, so the plasmon can be many eV wide, and another zero could have counted. Its energy hasn't been tested against measurement."], "values": {"unscreened_plasma_energy_of_free_electrons_eV": 3.74, "least_unscreened_plasma_energy_over_polarisations_eV": 2.79, "polarisation_of_plasmon_and_onset": "along b", "lowest_plasmon_eV": 12.6, "interband_onset_eV": null, "reflectance_percent": {"450 nm": 50, "550 nm": 59, "633 nm": 64, "650 nm": 65}, "permittivity_at_633_nm": {"ε1": -9.0, "ε2": 17}, "dip_in_reflectance": {"wavelength_nm": 420, "reflectance_percent": 49}, "interband_ε2": {"0.5 eV": 84, "0.75 eV": 55, "1 eV": 42, "1.25 eV": 35, "1.5 eV": 29, "2 eV": 16, "3 eV": 13, "5 eV": 4.8}, "plasmonic_quality_−ε1/ε2_at_633_nm": 0.53, "colour_CIELAB": {"L*": 81, "a*": 1, "b*": 8, "C*": 8}, "sunlight_absorbed_by_an_opaque_piece_percent": 35, "daylight_through_a_10_nm_film_percent": 28, "width_of_hyperbolic_range_eV": 0.0, "absorption_of_a_small_sphere_in_water_um2_per_um3": {"400 to 700 nm": 19, "700 to 1350 nm": 4.1}, "mean_interband_ε2_from_800_to_2500_nm": 45}, "structure": {"cell": {"a": 4.933, "b": 8.316, "c": 8.599}, "sites": [["Sr", "2a", 0, 0, 0], ["Ni", "4h", 0, 0.2593, 0.5], ["Ni", "8k", 0.25, 0.25, 0.25], ["Zn", "4g", 0, 0.3447, 0], ["Zn", "4i", 0, 0, 0.3523], ["Zn", "4j", 0.5, 0, 0.2107]], "relaxed_in": "r²SCAN", "starting_structure": "a calculated one from the Alexandria database"}, "ground_state": {"method": "r²SCAN", "program": "dft", "energy_above_hull_meV_per_atom": 66, "magnetic_order": "none"}, "notes_on_the_results": {"notes": ["The free electrons' plasma energy is 3.74 eV (2.8 along a, 4.9 along b and 3.2 along c). The plasmon is given for light polarised along b, where the crystal conducts best. That polarisation's ε₁ first rises through zero at 6.88 eV, but with an ε₂ of 3.0 that is too damped to count as a plasmon. With such a loss a zero counts only if its width is under a fifth of its energy, and this one's width is 4.05 eV. The lowest zero that is sharp, or has little loss, is the plasmon at 12.60 eV.", "For light polarised along b, the ε₂ of the transitions between bands is already over 1 at 0.3 eV, the lowest energy that is looked at, so no onset is given. A clear window, in which it stays under 1 just above the plasmon, is looked for only where the plasmon lies under 5 eV.", "The absorption of a small sphere of it in water has no strong, clear peak between 0.5 and 5 eV, but rises to 109 μm² per μm³ by 5 eV. The sphere's plasmon needs ε₁ near −3.5 and a small ε₂.", "From 6.88 eV to 7.29 eV, ε₁ is negative for one polarisation and positive for another, and that is the widest of several such stretches. But to count as hyperbolic it has to be larger in size than ε₂ in both, and no such range is 0.05 eV wide. Within that stretch it comes nearest at 7.08 eV, where ε is −0.37 + 3.4i along a, 0.24 + 3.3i along b and −0.72 + 3.9i along c."]}, "run_times": {"this_property": ["r²SCAN single point with independent-particle optics (13 atoms, 360 k-points, 188 bands, k·p interpolation between the k-points): 5.2 min on 4 vCPUs (Intel Xeon)."]}}